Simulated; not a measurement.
{"formula": "Sr2InF7", "space_group": "P2_1/c", "property": "refractive index and optical absorption", "method": {"name": "r²SCAN by independent particles, moved to HSE06's gap, without excitons, local fields, phonons or spin–orbit coupling", "program": "dft", "known_error": "In our tests on 54 crystals with direct gaps over 1.2 eV, it missed the refractive index measured below the gap by 3% on average, while Abbe numbers were about a quarter too high, and absorption near the edge was often only half the measured."}, "notes": ["The onsets rest on HSE06's gap, which is too narrow in such halides, and leave out excitons, which lower a real edge and so take back part of that error. In our tests on five, that gap lay from 1.5 eV under the measured edge of absorption to 0.3 above it.", "The remaining notes are on the crystal's structure and ground state.", "The gap of a halide in r²SCAN is typically 25 to 35% too narrow, by our tests."], "values": {"refractive_index_at_long_wavelengths": 1.51, "electronic_permittivity": 2.27, "refractive_index_at_589_nm": 1.51, "birefringence_at_long_wavelengths": 0.006, "birefringence_at_589_nm": 0.007, "abbe_number": 95, "onset_of_direct_absorption_at_1_per_μm_eV": 7.55, "onset_above_band_gap_eV": 0.08, "onset_of_direct_absorption_at_10_per_μm_eV": 8.25, "direct_absorption_at_589_nm_per_μm": 0, "efficiency_of_an_ideal_solar_cell_0.5_μm_thick_by_direct_absorption_percent": 0.0}, "structure": {"cell": {"a": 5.46, "b": 12.288, "c": 8.302, "beta": 90.65}, "sites": [["Sr", "4e", 0.2366, 0.0622, 0.3244], ["Sr", "4e", 0.2359, 0.7211, 0.4457], ["In", "4e", 0.2795, 0.1251, 0.7874], ["F", "4e", 0.0126, 0.2448, 0.3065], ["F", "4e", 0.0139, 0.1043, 0.5899], ["F", "4e", 0.2003, 0.5419, 0.2879], ["F", "4e", 0.2079, 0.1414, 0.0348], ["F", "4e", 0.368, 0.5729, 0.6256], ["F", "4e", 0.4941, 0.1042, 0.5745], ["F", "4e", 0.4947, 0.229, 0.2981]], "relaxed_in": "r²SCAN", "starting_structure": "a measured one from the Crystallography Open Database"}, "ground_state": {"method": "r²SCAN", "program": "dft", "energy_above_hull_meV_per_atom": 0, "magnetic_order": "none"}, "notes_on_the_results": {"notes": ["Every transition is moved up by 1.44 eV, which makes the least direct gap 7.48 eV, as in HSE06. That is also its band gap, to within 0.02 eV.", "The transition across r²SCAN's least direct gap, at Γ, is allowed: its Kane energy 2|p|²/m is 1.17 eV, as a mean over polarisations. That is summed over the 2 transitions within about 0.03 eV of the lowest.", "Some polarisation reaches 1 per μm at 7.52 eV, and at 7.80 eV all of them do, a spread of 0.28 eV. The first polarisation lies along b and the last at 15° from a, 90° apart.", "Up to 14 eV, the mean ε₂, smoothed, has peaks of 1.1 at 9.4 eV and 1.5 at 11.4 eV."]}, "run_times": {"this_property": ["HSE06 single point with band energies (40 atoms, 12 k-points, bands at 7 k-points): 3.0 min on 16 vCPUs (AMD EPYC).", "r²SCAN single point with independent-particle optics, 2 runs (40 atoms, 36 k-points): 28 s (1 k-point for the optics, 122 empty bands) and 9.7 min (167 empty bands) on 16 vCPUs (AMD EPYC).", "Together these used 3.5 vCPU-hours."]}}